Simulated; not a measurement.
{"formula": "C6H4ClCu2N5", "space_group": "Cc", "property": "electric field gradients and quadrupole couplings", "method": {"name": "r²SCAN+rVV10", "program": "dft", "known_error": "In our tests on 74 crystals, 83 quadrupole couplings of various elements lay typically 10% from the measured ones, and within 25% four times in five, though small ones can be far off."}, "notes": ["The gradients are for atoms at rest. Vzz is the tensor's principal value of largest size. A coupling is the size of eQVzz/h, for the isotope's tabulated quadrupole moment Q (Stone, IAEA, INDC(NDS)-0833, 2021). A site's number counts its element's sites in the structure's order.", "Our tests had no ²H, and no ¹⁴N in a molecule. Where water or a CH₃, NH₃ or NH₄ group turns, a measured coupling is an average, and can be far smaller.", "The remaining notes are on the crystal's structure and ground state.", "r²SCAN binds monovalent Cu in halides too weakly against divalent Cu and the metal, by 0.3 to 0.5 eV for each Cu atom in our tests against measurement. So it makes the real CuCl, CuBr and CuI unstable, and halides with less Cu too stable.", "r²SCAN+rVV10 puts Cu's and Ag's filled d levels too high, so such a compound's gap is typically 0.6 to 1.1 eV too narrow, and can close."], "caution": "Some of these results are doubtful; see the notes after them.", "structure": {"cell": {"a": 19.553, "b": 3.513, "c": 11.466, "beta": 102.85}, "sites": [["Cu", "4a", 0, -0.0065, 0], ["Cu", "4a", 0.0946, 0.1666, 0.3139], ["C", "4a", 0.2098, 0.0634, 0.2103], ["C", "4a", 0.2408, 0.3329, 0.3982], ["C", "4a", 0.277, 0.1069, 0.1939], ["C", "4a", 0.3099, 0.378, 0.3897], ["C", "4a", 0.3285, 0.2734, 0.2835], ["C", "4a", 0.3961, 0.3547, 0.2563], ["N", "4a", 0.1907, 0.1827, 0.3103], ["N", "4a", 0.4033, 0.3359, 0.143], ["N", "4a", 0.4555, 0.4804, 0.3289], ["N", "4a", 0.4675, 0.4541, 0.1449], ["N", "4a", 0.4998, 0.4603, 0.7565], ["H", "4a", 0.169, 0.0656, 0.6423], ["H", "4a", 0.2231, 0.4288, 0.4765], ["H", "4a", 0.2898, 0.0153, 0.1112], ["H", "4a", 0.347, 0.5072, 0.4633], ["Cl", "4a", 0.0857, 0.5085, 0.5003]], "relaxed_in": "r²SCAN+rVV10", "starting_structure": "a measured one from the Crystallography Open Database"}, "values": {"sites": {"Cu1": {"Vzz_1e21_V_per_m2": -7.18, "asymmetry": 0.9, "Vzz_axis": "along c", "isotope": "63Cu", "quadrupole_coupling_size_MHz": 38.2, "highest_NQR_line_MHz": 21.5}, "Cu2": {"Vzz_1e21_V_per_m2": 11.9, "asymmetry": 0.83, "Vzz_axis": "at 87° to its shortest bond (to N)", "isotope": "63Cu", "quadrupole_coupling_size_MHz": 63.5, "highest_NQR_line_MHz": 35.2}, "C1": {"Vzz_1e21_V_per_m2": 3.19, "asymmetry": 0.98}, "C2": {"Vzz_1e21_V_per_m2": 2.84, "asymmetry": 0.92}, "C3": {"Vzz_1e21_V_per_m2": 2.81, "asymmetry": 0.17}, "C4": {"Vzz_1e21_V_per_m2": 3.08, "asymmetry": 0.29}, "C5": {"Vzz_1e21_V_per_m2": 3.03, "asymmetry": 0.55}, "C6": {"Vzz_1e21_V_per_m2": -1.53, "asymmetry": 0.4}, "N1": {"Vzz_1e21_V_per_m2": -5.83, "asymmetry": 0.12, "isotope": "14N", "quadrupole_coupling_size_MHz": 2.88, "highest_NQR_line_MHz": 2.25}, "N2": {"Vzz_1e21_V_per_m2": -8.78, "asymmetry": 0.39, "isotope": "14N", "quadrupole_coupling_size_MHz": 4.34, "highest_NQR_line_MHz": 3.68}, "N3": {"Vzz_1e21_V_per_m2": -6.0, "asymmetry": 0.96, "isotope": "14N", "quadrupole_coupling_size_MHz": 2.96, "highest_NQR_line_MHz": 2.94}, "N4": {"Vzz_1e21_V_per_m2": 6.15, "asymmetry": 1.0, "isotope": "14N", "quadrupole_coupling_size_MHz": 3.04, "highest_NQR_line_MHz": 3.04}, "N5": {"Vzz_1e21_V_per_m2": 6.81, "asymmetry": 0.54, "isotope": "14N", "quadrupole_coupling_size_MHz": 3.36, "highest_NQR_line_MHz": 2.98}, "H1": {"Vzz_1e21_V_per_m2": 2.69, "asymmetry": 0.1, "isotope": "2H", "quadrupole_coupling_size_MHz": 0.186, "highest_NQR_line_MHz": 0.144}, "H2": {"Vzz_1e21_V_per_m2": 2.76, "asymmetry": 0.07, "isotope": "2H", "quadrupole_coupling_size_MHz": 0.191, "highest_NQR_line_MHz": 0.146}, "H3": {"Vzz_1e21_V_per_m2": 2.86, "asymmetry": 0.05, "isotope": "2H", "quadrupole_coupling_size_MHz": 0.198, "highest_NQR_line_MHz": 0.151}, "H4": {"Vzz_1e21_V_per_m2": 2.66, "asymmetry": 0.07, "isotope": "2H", "quadrupole_coupling_size_MHz": 0.184, "highest_NQR_line_MHz": 0.141}, "Cl": {"Vzz_1e21_V_per_m2": -4.32, "asymmetry": 0.79, "isotope": "35Cl", "quadrupole_coupling_size_MHz": 8.53, "highest_NQR_line_MHz": 4.69}}}, "ground_state": {"method": "r²SCAN+rVV10", "program": "dft", "energy_above_hull_meV_per_atom": 270, "magnetic_order": "none"}, "notes_on_the_results": {"notes": ["By Löwdin's projections, Cu1's d orbitals hold 9.75 electrons, and dxy + dx²−y² − (dxz + dyz)/2 − dz² is +0.09, with z along the axis of Vzz; Cu2's d orbitals hold 9.71 electrons, and dxy + dx²−y² − (dxz + dyz)/2 − dz² is −0.03, with z along the axis of Vzz. These counts move charge from anions to cations, so they compare only between sites with like neighbours, and to about 0.03 electron. A positive imbalance makes Vzz more positive, but uneven p orbitals, which aren't counted, often outweigh it.", "Where the asymmetry is near 1, Vzz's sign and axis say little.", "The remaining notes are on the crystal's structure and ground state.", "Its volume ends 6% smaller than in the measured structure from which it began."]}, "run_times": {"this_property": ["r²SCAN+rVV10 single point with electric field gradients (36 atoms, 144 k-points): 45 s on 16 vCPUs (AMD EPYC).", "r²SCAN+rVV10 single point (36 atoms, 144 k-points): 46 s on 16 vCPUs (AMD EPYC).", "Together these used 24 vCPU-minutes."]}}